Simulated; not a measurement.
{"formula": "CuAuAl2Te4", "space_group": "I-4", "property": "refractive index and optical absorption", "method": {"name": "r²SCAN+rVV10 by independent particles, moved to HSE06's gap, without excitons, local fields, phonons or spin–orbit coupling", "program": "dft", "known_error": "In our tests on 54 crystals with direct gaps over 1.2 eV, it missed the refractive index measured below the gap by 3% on average, while Abbe numbers were about a quarter too high, and absorption near the edge was often only half the measured."}, "notes": ["The onsets share the error of HSE06's gap. In our tests on 80 compounds of Cu or Ag, HSE06 missed the measured gap by 0.35 eV on average, and was usually too narrow.", "The remaining notes are on the crystal's structure and ground state.", "r²SCAN+rVV10 puts Cu's and Ag's filled d levels too high, so such a compound's gap is typically 0.6 to 1.1 eV too narrow, and can close.", "With spin–orbit coupling a gap in r²SCAN+rVV10 is usually too narrow, so it needn't be nearer the real one than the gap without."], "caution": "Some of these results are doubtful; see the notes after them.", "values": {"refractive_index_at_long_wavelengths": 2.96, "electronic_permittivity": 8.74, "refractive_index_at_589_nm": 3.45, "refractive_index_at_589_nm_by_polarisation": {"across c": 3.46, "along c": 3.43}, "birefringence_at_long_wavelengths": 0.021, "birefringence_at_589_nm": 0.035, "abbe_number": null, "onset_of_direct_absorption_at_1_per_μm_eV": 1.89, "onset_above_band_gap_eV": 0.09, "onset_of_direct_absorption_at_10_per_μm_eV": 2.66, "direct_absorption_at_589_nm_per_μm": 2.8, "efficiency_of_an_ideal_solar_cell_0.5_μm_thick_by_direct_absorption_percent": 23.8}, "structure": {"cell": {"a": 6.12, "c": 12.072}, "sites": [["Cu", "2a", 0, 0, 0], ["Au", "2c", 0, 0.5, 0.25], ["Al", "2b", 0, 0, 0.5], ["Al", "2d", 0, 0.5, 0.75], ["Te", "8g", 0.2388, 0.2521, 0.88]], "relaxed_in": "r²SCAN+rVV10", "starting_structure": "a calculated one from the Open Quantum Materials Database"}, "ground_state": {"method": "r²SCAN+rVV10", "program": "dft", "energy_above_hull_meV_per_atom": 24, "magnetic_order": "none"}, "notes_on_the_results": {"notes": ["Every transition is moved up by 0.51 eV, which makes the least direct gap 1.80 eV, as in HSE06. That is also its band gap.", "The transition across r²SCAN+rVV10's least direct gap, at Γ, is allowed: its Kane energy 2|p|²/m is 3.03 eV, as a mean over polarisations (0.00 across c and 9.1 along c). Another strong transition lies only 0.07 eV higher, and isn't counted.", "The polarisations' onsets lie close together: their spread, from where one reaches 1 per μm to where all do, is 0.07 eV.", "Up to 9 eV, the mean ε₂, smoothed, has peaks of 13 at 4.1 eV and 11 at 6.0 eV.", "Light of 589 nm lies above the direct gap, so the index there is the real part of a complex one, which we haven't tested and which can change fast with the wavelength. The mean index rises by 0.4373 from 656 to 486 nm, for an Abbe number of 5.6, which doesn't count, since the crystal absorbs at or near those wavelengths.", "Sunlight (AM1.5G) offers 19.7 mA/cm² above the band gap of 1.80 eV, of which a film 500 nm thick on a mirror, with no reflection at its front, absorbs 17.3. With only the radiative loss of a perfect absorber with that gap, a film's efficiency would be 23.8%.", "Spin–orbit coupling, which is left out, narrows the least direct gap by 0.22 eV, and may move the onsets by as much. The absorption at 589 nm could then be much stronger."]}, "run_times": {"this_property": ["HSE06 single point with band energies (8 atoms, 75 k-points, bands at 4 k-points): 38 s on 16 vCPUs (AMD EPYC).", "r²SCAN+rVV10 single point with independent-particle optics, 2 runs (8 atoms, 75 k-points): 35 s (1 k-point for the optics, 13 empty bands) and 2.7 min (41 empty bands) on 4 vCPUs (AMD EPYC).", "Together these used 23 vCPU-minutes."]}}